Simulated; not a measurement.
{"formula": "Ba4SnTeBr2", "space_group": "P2/m", "property": "plasma frequency and Fermi velocity", "method": {"name": "r²SCAN+rVV10", "program": "The DFT code and BoltzTraP2 26.3.1", "known_error": "In our tests on 28 metals, its plasma frequencies missed the measured ones by 13% in the median and were mostly too high, most of all in the magnets Fe and FeSn, at 1.7 and 2.6 times the measured."}, "notes": ["BoltzTraP2 interpolated the bands from 455 irreducible k-points. The sums over the Fermi surface are at 300 K, without spin–orbit coupling. The plasma frequency is Drude's, unscreened. All electrons are taken to have one mean free path λ, which isn't calculated. Correlations that make electrons heavier are left out."], "caution": "Some of these results are doubtful; see the notes after them.", "values": {"plasma_frequency_eV": 0.62, "rms_fermi_velocity_1e5_m_per_s": 2.0, "resistivity_times_mean_free_path_1e-16_ohm_m2": 279, "lowest_plasma_frequency_eV": 0.5, "highest_plasma_frequency_eV": 0.79, "resistivity_times_mean_free_path_along_best_axis_1e-16_ohm_m2": 168, "resistivity_times_mean_free_path_along_worst_axis_1e-16_ohm_m2": 441}, "structure": {"cell": {"a": 8.17, "b": 5.001, "c": 8.676, "beta": 110.68}, "sites": [["Ba", "2m", 0.2409, 0, 0.7575], ["Ba", "2n", 0.2411, 0.5, 0.2396], ["Sn", "1a", 0, 0, 0], ["Te", "1f", 0, 0.5, 0.5], ["Br", "1e", 0.5, 0.5, 0], ["Br", "1g", 0.5, 0, 0.5]], "relaxed_in": "r²SCAN+rVV10", "starting_structure": "a calculated one from the Alexandria database"}, "ground_state": {"method": "r²SCAN+rVV10", "program": "dft", "energy_above_hull_meV_per_atom": 51, "magnetic_order": "none"}, "notes_on_the_results": {"notes": ["The plasma frequency is 0.79 eV along b, 0.55 at 8° from [10−1] and 0.50 at 4° from [101], with a root mean square of 0.62. On their own k-mesh, these sums have 0.16 states per eV and atom at the Fermi level.", "The resistivity times λ is 168 × 10⁻¹⁶ Ω m² along b, 392 at 9° from [101] and 441 at 5° from [10−1], with a harmonic mean of 279.", "In this method it has few carriers, whose number rests on a slight overlap of the bands, so these figures are only rough.", "The remaining notes are on the crystal's structure and ground state.", "The ground state's bands, in r²SCAN+rVV10, touch or overlap only slightly, and that functional can close a real gap."]}, "run_times": {"this_property": ["r²SCAN+rVV10 single point with band energies, 5 runs (8 atoms, 140 k-points): from 14 s (bands at 180 k-points) to 35 s (bands at 320 k-points) on 16 vCPUs (Intel Xeon), summing to 2.0 min.", "BoltzTraP2, band interpolation and Boltzmann transport, 3 runs (8 atoms, 4 bands): from 2 s (180 irreducible k-points) to 3 s (72 irreducible k-points) on 4 vCPUs (AMD EPYC), summing to 7 s.", "Together these used 33 vCPU-minutes."]}}